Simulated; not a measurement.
{"formula": "La3IrPt2", "space_group": "C2/m", "property": "relaxed structure and formation energy", "method": {"name": "r²SCAN", "program": "our DFT code", "known_error": "On alloys and other crystals with few anions or none in our tests, it missed measured formation enthalpies by 0.05 eV per atom and volumes by 1.5% on average. Its competing phases and elements may have used any of our builds. Put on one zero, their energies agreed within 0.13 meV per atom in nine of ten, but about one magnetic run in fifty ended in another state."}, "notes": ["A learned potential took the relaxation's first steps, and DFT finished it. No distortion of lower symmetry was looked for, except any that an order of spins or orbitals brings, so the crystal may be unstable against one.", "The values with spin–orbit coupling rest on a further run, with no atom moved. All the others leave it out. In our tests on six compounds, our DFT code and VASP differed by 0.01 eV per atom on average in the coupling's effect on the formation energy.", "The hull is built from a list of measured and predicted phases of these elements, in the same method. Most of those were relaxed by a learned potential and then loosely by DFT, which in a few left the potential's cell as it was.", "In our tests the cohesive energies of 22 transition metals missed by 0.4 eV per atom on average, and a compound carries its elements' errors in proportion.", "The states at the Fermi level are averaged over about 0.1 eV.", "A label such as La1 counts that element's sites, in the structure's order.", "The formation energy is relative to double hcp La, fcc Ir and fcc Pt.", "Our list of phases has no other structure of this formula, so none was compared."], "structure": {"cell": {"a": 13.927, "b": 4.59, "c": 9.815, "beta": 90.95}, "sites": [["La", "4i", 0.0286, 0, 0.3088], ["La", "4i", 0.3112, 0, 0.3621], ["La", "4i", 0.3663, 0, 0.971], ["Ir", "2a", 0, 0, 0], ["Ir", "2d", 0, 0.5, 0.5], ["Pt", "4i", 0.1659, 0, 0.8339], ["Pt", "4i", 0.3312, 0, 0.666]], "relaxed_in": "r²SCAN", "before_relaxation": {"source": "a calculated one from the Alexandria database", "space_group": "C2/m", "cell": {"a": 13.971, "b": 4.606, "c": 9.832, "beta": 91.2}, "sites": [["La", "4i", 0.0279, 0, 0.3082], ["La", "4i", 0.3107, 0, 0.3627], ["La", "4i", 0.3658, 0, 0.9709], ["Ir", "2a", 0, 0, 0], ["Ir", "2d", 0, 0.5, 0.5], ["Pt", "4i", 0.1663, 0, 0.834], ["Pt", "4i", 0.3316, 0, 0.666]]}}, "values": {"formation_energy_eV_per_atom": -1.109, "energy_above_hull_meV_per_atom": 11, "cohesive_energy_eV_per_atom": 6.16, "band_gap_eV": 0.0, "states_at_fermi_level_per_eV_per_atom": 0.55, "unenhanced_sommerfeld_coefficient_mJ_per_K2_per_mol_of_atoms": 1.3, "density_g_per_cm3": 10.58, "volume_Å3_per_atom": 26.14, "magnetic_order": "none", "formation_energy_with_spin_orbit_eV_per_atom": -1.073, "band_gap_with_spin_orbit_eV": 0.0, "states_at_fermi_level_with_spin_orbit_per_eV_per_atom": 0.58, "dimensions_of_bonding": 3, "is_polar": false, "nearest_neighbours_Å": {"Ir–Pt": 2.85, "La–Ir": 2.94}, "neighbours": {"La1": "3 Ir (2 at 3.00 and 1 at 3.05 Å), 3 Pt (2 at 3.02 and 1 at 3.03 Å) and 6 La at 3.84 to 3.96 Å", "La2": "1 Ir at 2.94 Å, 5 Pt (1 at 2.99, 2 at 3.02 and 2 at 3.04 Å) and 6 La (2 at 3.84, 1 at 3.93 and 3 at 3.96 Å)", "La3": "2 Ir at 2.97 Å, 4 Pt (3 at 3.03 and 1 at 3.08 Å) and 6 La at 3.76 to 4.02 Å", "Ir1 and Ir2": "2 Pt at 2.85 to 2.88 Å and 6 La at 2.94 to 3.05 Å", "Pt1 and Pt2": "1 Ir at 2.85 to 2.88 Å, 1 Pt at 2.85 Å and 6 La at 2.99 to 3.08 Å"}, "lowest_mixture_of_other_formulas": [{"formula": "La2IrPt", "space_group": "P-3m1", "share_of_atoms": 0.667, "formation_energy_eV_per_atom": -1.045, "structure_is_by_analogy": true}, {"formula": "LaPt", "space_group": "Cmcm", "share_of_atoms": 0.333, "formation_energy_eV_per_atom": -1.273, "structure_is_from": "the Materials Project"}], "energy_above_that_mixture_meV_per_atom": 11}, "notes_on_the_results": {"notes": ["The relaxed crystal is itself among the listed phases, one from Alexandria.", "No lower state came from starting with parallel spins."]}, "run_times": {"relaxation_and_ground_state": ["The learned potential PET-MAD, first guess at the structure, which DFT may not use (12 atoms): 18 s on 4 vCPUs (AMD EPYC).", "Our DFT code, r²SCAN single point, 2 runs (12 atoms): 21 s (108 k-points, light settings) and 24 s (30 k-points, spin-polarised) on 4 vCPUs (Intel Xeon).", "Our DFT code, r²SCAN single point, 3 runs (12 atoms): from 8 s (108 k-points, spin-polarised, light settings) to 17 s (288 k-points) on 16 vCPUs (AMD EPYC), summing to 35 s.", "Our DFT code, r²SCAN relaxation (12 atoms, 128 k-points, 5 steps): 20 s on 16 vCPUs (AMD EPYC).", "Our DFT code, r²SCAN single point with band energies (12 atoms, 144 k-points, bands at 236 k-points): 25 s on 16 vCPUs (AMD EPYC).", "Our DFT code, r²SCAN single point with density of states (12 atoms, 60 k-points, 480-point k-mesh for the density of states): 18 s on 16 vCPUs (AMD EPYC).", "Our DFT code, r²SCAN+SOC single point with density of states (12 atoms, 60 k-points, 480-point k-mesh for the density of states): 61 s on 16 vCPUs (AMD EPYC).", "Together these used 47 vCPU-minutes."]}}